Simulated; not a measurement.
{"formula": "KLiPtBr6", "space_group": "P312", "property": "orbital make-up of the electronic states", "method": {"name": "r²SCAN+rVV10, with Löwdin's projections of the states", "program": "our DFT code", "known_error": "In our tests on 61 crystals, our DFT code and VASP agreed within 0.05 eV on a centre and 1 point on a share nine times in ten, but another choice of orbitals often changes a share by 10 to 60% of itself, and typically moves a centre by 0.1 eV, or by 0.3 for an early metal's d and 0.7 for a metal's p."}, "notes": ["Our DFT code projects the states on free atoms' orbitals, made orthogonal by Löwdin's method, and our own script averages over energy, so counts and shares are approximate.", "A shell's centre is the mean energy of the middle 80% of its filled states, over all its element's atoms, and its marks are the means around their 10% and 90% points. Its count includes its share of the bonds, so a formally empty shell has one too.", "Energies are from the valence-band top, and states are counted down to −12 eV, or −17 for K 3p and Br 4p. A shell may have gaps between its marks, so its centre is a mean and needn't be a level. Weight in a distant band can pull a mark far out, and the centre too.", "The shares of the highest filled and the lowest empty state are means over any states that are degenerate with them. Those within 0.3 eV can differ, since a flatter band nearby can outweigh that state.", "The rest of the states lies in shells that aren't named, such as most elements' outer s, or in no orbital, as between the atoms. Most metals' empty p shells aren't projected on, so their neighbours' counts and shares take in part of that weight.", "These states are calculated without spin–orbit coupling, which would split Br 4p and Pt 5d.", "The remaining notes are on the crystal's structure and ground state.", "In our tests on compounds of Rh, Ir, Pd, Pt or Au with oxygen or a halogen, the gap in r²SCAN+rVV10 was typically 30 to 50% narrower than HSE06's, which may itself be too wide.", "With spin–orbit coupling a gap in r²SCAN+rVV10 is usually too narrow, so it needn't be nearer the real one than the gap without."], "values": {"filled_shells": {"K 3p": {"electrons_per_atom": 6.0, "centre_eV": -12.23, "lower_mark_eV": -12.3, "upper_mark_eV": -12.2}, "Pt 5d": {"electrons_per_atom": 8.2, "centre_eV": -3.38, "lower_mark_eV": -4.6, "upper_mark_eV": -0.5}, "Br 4p": {"electrons_per_atom": 5.4, "centre_eV": -1.56, "lower_mark_eV": -4.2, "upper_mark_eV": -0.3}}, "shares_within_0.3_eV_of_the_valence_band_top_percent": {"Br 4p": 87, "Pt 5d": 12, "the rest": 1}, "shares_within_0.3_eV_of_the_conduction_band_bottom_percent": {"Br 4p": 59, "Pt 5d": 35, "the rest": 5}, "shares_of_the_highest_filled_state_percent": {"Br 4p": 85, "Pt 5d": 15}, "shares_of_the_lowest_empty_state_percent": {"Br 4p": 58, "Pt 5d": 36, "the rest": 6}}, "structure": {"cell": {"a": 6.677, "c": 7.104}, "sites": [["K", "1a", 0, 0, 0], ["Li", "1d", "1/3", "2/3", 0.5], ["Pt", "1f", "2/3", "1/3", 0.5], ["Br", "6l", 0.3746, 0.0208, 0.7029]], "relaxed_in": "r²SCAN+rVV10", "starting_structure": "a calculated one from the Alexandria database"}, "ground_state": {"method": "r²SCAN+rVV10", "program": "our DFT code", "energy_above_hull_meV_per_atom": 69, "magnetic_order": "none"}, "notes_on_the_results": {"notes": ["The highest energy at which K 3p holds most of the states is −12.17 eV, and the next band begins 7.25 eV above that."]}, "run_times": {"this_property": ["Our DFT code, r²SCAN+rVV10 single point with density of states (9 atoms, 100 k-points, 800-point k-mesh for the density of states): 22 s on 16 vCPUs (Intel Xeon)."]}}